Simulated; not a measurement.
{"formula": "ScCu5Sn2", "space_group": "P4/mmm", "property": "Bader charges", "method": {"name": "r²SCAN, with Bader's analysis of the density", "program": "our DFT code", "known_error": "In our tests on over 100 crystals, our DFT code's and VASP's mean charges of an element differed by 0.01 e in the median, and by about 0.3 e at most, in perchlorates, where our DFT code's match a calculation with all the electrons."}, "notes": ["Sites are numbered by element in the order of the structure's list, and are given only where an element's atoms differ by 0.05 e or more.", "A Bader charge is not an oxidation state: in a salt it's usually smaller, and in an alloy it also counts how the atoms share the space.", "Our own script averages the atoms' charges, and gives any maximum of the density on a bond between two like atoms of a non-metal or metalloid to those atoms.", "Electrons between the atoms, as in an electride, count as an atom's unless the density has a maximum there.", "The values leave out spin–orbit coupling.", "The remaining notes are on the crystal's structure and ground state.", "r²SCAN puts grey tin, the reference for Sn, about 0.1 eV per atom too far below white tin, the metal (against the real difference in Mehl et al., arXiv:2010.07168). So a metal's formation energy can be about 0.1 eV too high for each Sn atom, as our fit to measured intermetallics also finds, with a wide scatter. That changes its energy above the hull only where elemental Sn is a competing phase."], "values": {"mean_charges_e": {"Sc": 1.47, "Cu": -0.23, "Sn": -0.16}, "charges_of_unlike_sites_e": {"Cu1": 0.04, "Cu2": -0.3, "Sn1": 0.04, "Sn2": -0.37}, "mean_basin_volumes_Å3": {"Sc": 11.0, "Cu": 14.1, "Sn": 20.5}}, "structure": {"cell": {"a": 4.267, "c": 6.727}, "sites": [["Sc", "1a", 0, 0, 0], ["Cu", "1d", 0.5, 0.5, 0.5], ["Cu", "4i", 0, 0.5, 0.2728], ["Sn", "1b", 0, 0, 0.5], ["Sn", "1c", 0.5, 0.5, 0]], "relaxed_in": "r²SCAN", "starting_structure": "a calculated one from the Open Quantum Materials Database"}, "ground_state": {"method": "r²SCAN", "program": "our DFT code", "energy_above_hull_meV_per_atom": 125, "magnetic_order": "none"}, "run_times": {"this_property": ["Our DFT code, r²SCAN single point with Bader charges (8 atoms, 640 k-points): 29 s on 4 vCPUs (AMD EPYC)."]}}